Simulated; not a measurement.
{"step": "EtCpH* → (EtCp)* + H*", "abbreviations": {"EtCpH": "1-ethylcyclopentadiene, C7H10", "EtCp": "ethylcyclopentadienyl, C7H9"}, "face": "δ-Ni₂Si(100)", "about": "Part of a network of reactions for the thermal atomic layer deposition of Ni2Si on itself. The slab was cut from the crystal at rev-vdW-DF2's lattice (a = 5.016, b = 3.715, c = 7.040 Å), and is 6.9 Å thick, with its lowest 44% of atoms held and Ni outermost. In rev-vdW-DF2 it had the lowest surface energy, by only 1 to 3%, of 57 endings of 9 low-index faces that aren't polar, each in its smallest cell, at chemical potentials midway between those of the film's equilibria with its two neighbouring solids. In rev-vdW-DF2's tests of this slab with Cl, CO and an adatom, a finer k-mesh than the energies' moved an energy of adsorption by up to 0.007 eV (0.5%), a wider cell (where the site was the same) by 0.009 eV (0.7%), and more held layers by 0.07 eV (5.0%), where the percentages are of those energies' mean size. The film is taken to be this form of the crystal, though it may grow in another, or be amorphous.", "method": "Plane-wave PAW DFT in our DFT code. rev-vdW-DF2 made the structures and vibrations, from starts that learned potentials proposed, and r²SCAN+rVV10, optB88-vdW and RPBE are single points on those structures. optB88-vdW is close kin to rev-vdW-DF2, so their agreement shows little, and RPBE has no dispersion, so it binds large fragments too weakly. A star marks what is adsorbed. Each fragment is alone in its cell on a clean face, where a film that grows is crowded and rough. Energies are electronic, with no zero-point energy unless they say so. The slab is Ni48Si24, with its lowest 32 atoms held, in a cell of 1.05 nm² by 25 Å, with a dipole correction. Its k-mesh is 2×2 shifted for structures and 3×3 for energies, which are extrapolated from a Gaussian smearing of 0.2 eV. Each energy had a search for lower electronic states. rev-vdW-DF2's also tested for a magnet, and the other methods have spin only where it found one. Wavenumbers are with the slab held still, so by the reduced mass the stretch of a bond to one of its atoms is too low, by up to about half where that atom is much the lighter. Reactants and products are each at their lowest found, and apart, from runs that aren't among those timed here. Free molecules and solids were relaxed in rev-vdW-DF2 too, in cells and meshes of their own, and each method has one cutoff for them and the slab. Atoms count as bonded within 1.22 times the sum of their covalent radii plus 0.1 Å, and hollows of different stacking aren't told apart.", "search": "The learned potential PET-MAD began 18 scans and 40 guesses with the bonds half made, and refined the lowest, which it also tried at 24 other places. Another learned potential climbed from 32 copies of the lowest tops. DFT tried 4 of the lowest paths, and a lower one may exist. Moves between sites and conformers are taken to be faster than the step. One calculator jumped between all these structures, which is the likely cause of any warning on its trajectory's energy.", "known_errors": ["Against 15 barriers of small molecules on Ru, Rh, Ir and NiAl, derived from measurements (three are those of functionals that match molecular beams, one of them RPBE), the mean absolute error was 0.41 eV (46% of the mean size) in rev-vdW-DF2, 0.50 (55%) in r²SCAN+rVV10, 0.35 (39%) in optB88-vdW and 0.16 (18%) in RPBE. On average rev-vdW-DF2 put the 7 from the gas 0.56 eV (77%) too low, the 5 splittings on the surface 0.29 eV (31%) too low and the 3 recombinations 0.28 eV (22%) too high. In rev-vdW-DF2, 29 differences between them of over 0.2 eV (0.87 on average) were 58% off, and 86% had the right sign. So rev-vdW-DF2 missed our pass mark (0.2 eV and 25%, with differences under 50% off and 85% right in sign). RPBE met it. Trends between faces are barely tested. No measured case had a halogen, a precursor or a large ligand, or was on Mo or a silicide.", "A random 162 steps were searched again on PET-MAD alone, about three times as hard and from another seed. In rev-vdW-DF2 its top was over 0.1 eV lower (about 14% of a typical barrier) in 24, and that much higher in 11. Only 10 of the lower ones were converged saddles that lead to the products, and those were at most 0.5 eV lower.", "As a test of the program alone, VASP made r²SCAN+rVV10 single points on the same structures for 1099 steps of smaller fragments without spin. Its barriers differed from our DFT code's by a mean 0.004 eV (0.6% of their mean size), and by at most 0.03."], "outcome": "The top is a saddle that was converged on DFT's forces, with a negative curvature along its mode. DFT relaxations from its two sides gave the structures before and after it. Those could stop at 0.05 eV/Å, so either may be a shelf and no true minimum.", "top_above_the_reactants_eV": {"rev-vdW-DF2": 0.83, "r²SCAN+rVV10": 0.8, "optB88-vdW": 0.91, "RPBE": 0.85, "range": "0.11 eV, 13% of their mean size (0.11 eV without RPBE)"}, "top_above_the_free_molecule_eV": {"rev-vdW-DF2": -1.4, "r²SCAN+rVV10": -1.69, "optB88-vdW": -1.28, "RPBE": 0.1, "range": "1.79 eV, 160% of their mean size (0.41 eV without RPBE)", "signs": "differ, but only by RPBE's"}, "reaction_energy_eV": {"rev-vdW-DF2": 0.24, "r²SCAN+rVV10": 0.22, "optB88-vdW": 0.29, "RPBE": 0.23, "range": "0.07 eV, 29% of their mean size (0.07 eV without RPBE)", "signs": "agree"}, "rates": {"about": "By transition-state theory, at kT/h over the highest in free energy of the top and the two sides, with no tunnelling, diffusion or count of equivalent paths. Where two fragments meet, a constant is per site, and is to be multiplied by both coverages. The adsorbate's atoms vibrate harmonically on a rigid slab, with imaginary modes and those under 50 cm⁻¹ raised to that, which understates the entropy of what is loosely bound.", "°C": [200, 300, 400], "forward": {"rev-vdW-DF2_zero_point_change_to_the_top_eV": -0.17, "rev-vdW-DF2_prefactor_over_the_top_at_300_°C_per_s": "1.8e+13", "log10_rate_constant_per_s": {"rev-vdW-DF2": [6.2, 7.5, 8.4], "r²SCAN+rVV10": [6.5, 7.7, 8.6], "optB88-vdW": [5.3, 6.8, 7.8], "RPBE": [6.0, 7.3, 8.3], "range": [1.2, 0.9, 0.8], "range_without_RPBE": [1.2, 0.9, 0.8]}}, "backward": {"rev-vdW-DF2_zero_point_change_to_the_top_eV": -0.03, "rev-vdW-DF2_prefactor_over_the_top_at_300_°C_per_s": "6.3e+12", "log10_rate_constant_per_s": {"rev-vdW-DF2": [6.7, 7.8, 8.6], "r²SCAN+rVV10": [6.9, 7.9, 8.7], "optB88-vdW": [6.4, 7.6, 8.4], "RPBE": [6.5, 7.6, 8.4], "range": [0.5, 0.3, 0.3], "range_without_RPBE": [0.5, 0.3, 0.3]}}, "from_the_gas": {"about": "Of an ideal gas that is trapped at every collision, and then either leaves or takes this step, on 15 sites a nm².", "collisions_per_site_and_s_at_10_Pa": [8300.0, 7600.0, 7000.0], "log10_chance_per_collision": {"rev-vdW-DF2": [0.0, 0.0, 0.0], "r²SCAN+rVV10": [0.0, 0.0, 0.0], "optB88-vdW": [0.0, 0.0, 0.0], "RPBE": [-5.4, -5.3, -5.2], "range": [5.4, 5.3, 5.2], "range_without_RPBE": [0.0, 0.0, 0.0]}}}, "in_rev-vdW-DF2": {"apart": {"EtCpH*": "C to 1 Ni (×4)", "(EtCp)*": "C to 1 Ni (×4)", "H*": "H to 2 Ni"}, "along_the_path": {"before": {"eV_against_the_top_on_the_structures_mesh": -0.71, "parting_C15–H17_Å": 1.1, "bonded": "C to 1 Ni (×4)"}, "top": {"eV_against_the_top_on_the_structures_mesh": 0.0, "parting_C15–H17_Å": 1.43, "bonded": "C to 1 Ni (×4); H to 1 Ni"}, "after": {"eV_against_the_top_on_the_structures_mesh": -0.29, "parting_C15–H17_Å": 2.34, "bonded": "C to 1 Ni (×4); H to 2 Ni"}}, "at_the_top": {"bonds_to_the_slab_Å": {"C9–Ni(s)": [2.15], "C11–Ni(s)": [2.1], "C13–Ni(s)": [2.05], "C15–Ni(s)": [2.23], "H17–Ni(s)": [1.68]}, "own_bonds_Å": {"C1–C5": 1.53, "C5–C8": 1.49, "C8–C9": 1.4, "C9–C11": 1.44, "C11–C13": 1.47, "C8–C15": 1.47, "C13–C15": 1.47}, "bader_charge_e": -0.21, "bader_charges_e": {"C1": 0.02, "C5": 0.05, "C8": -0.01, "C9": -0.11, "C11": -0.12, "C13": -0.12, "C15": -0.1}, "work_function_eV": {"clean": 4.95, "with_it": 4.1}, "d_band_centre_of_the_bonded_atoms_when_clean_eV": -1.33, "largest_move_of_a_slab_atom_Å": 0.48, "wavenumbers_cm-1": "730i 48 68 84 126 139 212 224 271 324 341 420 525 580 599 702 752 783 791 798 866 878 939 971 981 1025 1045 1050 1072 1142 1209 1233 1242 1281 1310 1339 1356 1365 1391 1442 1446 1458 2843 2907 2928 2988 3011 3044 3075 3089 3100", "structure_Å": "C1 0.00 0.00 2.95; H2 0.75 0.78 3.14; H3 -0.04 -0.65 3.83; H4 0.35 -0.60 2.10; C5 -1.36 0.62 2.65; H6 -1.68 1.27 3.50; H7 -1.27 1.32 1.79; C8 -2.45 -0.35 2.35; C9 -2.35 -1.74 2.17; H10 -1.47 -2.33 2.44; C11 -3.63 -2.28 1.80; H12 -3.95 -3.29 2.05; C13 -4.60 -1.16 1.79; H14 -5.60 -1.32 2.19; C15 -3.84 0.06 2.11; H16 -4.29 0.85 2.71; H17 -3.67 0.88 0.95; Ni(s) -2.42 -2.31 0.09; Ni(s) -4.81 -0.02 0.10"}}, "notes": ["No barrier was sought between the gas and its adsorbed state."], "run_times": ["a search for a fragment's poses with the learned potential PET-MAD (89 atoms): 1,092 s on 16 vCPUs (Intel Xeon).", "a search for a step's saddles with the learned potential PET-MAD (89 atoms): 1,365 s on 16 vCPUs (AMD EPYC).", "rev-vdW-DF2 search for a saddle and its ends in our DFT code, with the learned potential PET-MAD choosing the steps, 2 runs (89 atoms): 600 to 890 s each on 16 vCPUs (AMD EPYC).", "rev-vdW-DF2 relaxation of a slab in our DFT code (72 atoms): 23 s on 16 vCPUs (AMD EPYC).", "rev-vdW-DF2 single point on a slab in our DFT code, with a search for lower electronic states, 3 runs (72 to 89 atoms): 17 to 477 s each on 16 vCPUs (AMD EPYC, Intel Xeon).", "r²SCAN+rVV10 single point on a slab in our DFT code, with a search for lower electronic states, 2 runs (72 to 89 atoms): 100 to 174 s each on 16 vCPUs (AMD EPYC).", "optB88-vdW single point on a slab in our DFT code, with a search for lower electronic states, 2 runs (72 to 89 atoms): 37 to 90 s each on 16 vCPUs (AMD EPYC, Intel Xeon).", "RPBE single point on a slab in our DFT code, with a search for lower electronic states, 2 runs (72 to 89 atoms): 30 to 39 s each on 16 vCPUs (AMD EPYC).", "searches for saddles and their ends with a learned potential, and not DFT (89 atoms): 7 s on one shared H100.", "rev-vdW-DF2 force constants of an adsorbate by finite differences in our DFT code, 3 runs (89 atoms): 488 to 623 s each on 16 vCPUs (AMD EPYC, Intel Xeon)."]}